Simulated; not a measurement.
{"title": "Sb(CH₃)₃(g) → Sb(CH₃)₂* + CH₃*, at neighbouring atoms of two dimers in one row (bare Si and bare Si) on otherwise H-covered Si(001)-2×1", "sort": "dissociative adsorption", "process": "epitaxy on Si from the vapour, or its doping, pretreatment or contamination", "equation": "Sb(CH₃)₃(g) → Sb(CH₃)₂* + CH₃*", "surface": "H-covered Si(001)-2×1: rows of dimers, eight to a cell. Each dangling bond bears H, except at the reacting site. The site is neighbouring atoms of two dimers in one row (Si and Si), which are bare. What it costs to uncover a site isn't counted. In the equation, * marks a group on the surface.", "molecules": ["trimethylantimony"], "series": [{"series": "dissociative adsorption, as the reaction changes (crystal: Si; face: (001)-2×1; cover of the other sites: H; at neighbouring atoms of two dimers in one row (bare Si and bare Si))", "what_changes": "the reaction", "here": "Sb(CH₃)₃(g) → Sb(CH₃)₂* + CH₃*"}, {"series": "dissociative adsorption, as the site changes (reaction: Sb(CH₃)₃(g) → Sb(CH₃)₂* + CH₃*; crystal: Si; face: (001)-2×1; cover of the other sites: H)", "what_changes": "the site", "here": "at neighbouring atoms of two dimers in one row (bare Si and bare Si)"}], "method": {"slab": "The slab has 7 atomic layers, and was built at the bulk's r²SCAN+rVV10 lattice constants. Its lowest two layers are held, as is the underside's ending of H. The top's reconstruction and cover were chosen, and weren't tested against others. For this record DFT relaxed all but the 64 held atoms of the slab's 158 (Si₁₁₂H₄₆), in a periodic cell of 15.37 by 15.37 Å at 90° (2.36 nm²) that is 27.5 Å high.", "dft": "Plane-wave PAW DFT in our DFT code, with a cutoff of 510 eV (around which the plane waves fade out), the single k-point (0.25, 0.25), Gaussian smearing of 0.02 eV and a dipole correction. Each gas is one molecule in a box, at the same cutoff. Structures were converged on r²SCAN+rVV10's own forces, to 0.03 eV/Å unless a doubt says otherwise, by our optimiser, in which a learned potential only chooses the next point. Each energy is then a single point with a search for lower electronic states, magnetic ones included. The values in HSE06-D3(BJ), rev-vdW-DF2, RPBE and ωB97M-V are such single points on r²SCAN+rVV10's structures, and not those methods' own minima or saddles. RPBE has no dispersion term, so can put a state that dispersion binds, as it does a large adsorbed molecule, far too high.", "search": "Paths were searched with the potential PET-MAD (PET-MAD-S 1.6, learned from r²SCAN without spin), with D3(BJ) added. From 2 choices of reacting atoms it relaxed 112 poses with the bonds half made, tried to climb from 19 of them to saddles, and drove the bonds from 10 other starts, and found 10 paths, repeats included. 2 of the lowest paths were then tried in DFT. The record gives one that runs downhill from the gas if there is one, and otherwise the lowest, preferring those without side reactions. Each saddle has a negative curvature in DFT, and was followed down on both sides. A lower path, or another reaction altogether, may exist. Any barrier between the gas and the path's start wasn't searched for in DFT.", "zero_point_terms": "They are harmonic, from the vibrations of 14 atoms at and around the reacting bonds, with all the others held. Each is for r²SCAN+rVV10's own states, and needn't suit a method whose value is between others. None is given for a value whose free molecule isn't wholly among those atoms."}, "known_errors": ["This sort of step missed our check against measurements. Against 3 measured activation energies of hydrides' and HCl's sticking on Si(001) and Ge(001), with zero-point terms added and the lowest of our mechanisms for each, r²SCAN+rVV10 was off by 0.33 eV on average (98% of their mean size), and too low in each. On the same structures the error was 0.26 eV (77%) in HSE06-D3(BJ), 0.21 eV (62%) in rev-vdW-DF2, 0.19 eV (57%) in RPBE. An apparent activation energy of sticking is only a rough measure of the saddle's energy from the gas.", "In 94 random steps of this kind, a second search with two to four times the tries found a path more than 0.1 eV lower, or one with no barrier, in 6, where barriers averaged 1.0 eV. Six slower ones hadn't ended, and neither search can find a mechanism that wasn't among its routes.", "On our structures, mostly of non-metals, VASP's single points repeated 133 of r²SCAN+rVV10's barriers to 0.008 eV on average (1% of their mean size), and 159 reaction energies to 0.012 eV (1%). A finer k-mesh moved such values by under 0.01 eV on average (under 1%), and by 0.17 eV at most.", "Energies are electronic ones, extrapolated to no smearing, with no zero-point, thermal or entropy terms and no spin–orbit coupling. They hold for this slab and coverage, and the slab's size wasn't varied for this case."], "reacting_bonds": {"site_and_mechanism": "Sb(CH₃)₂ goes to a surface Si atom and CH₃ to the other", "bonds_to_form": ["Sb159–Si15", "C160–Si11"], "bonds_to_break": ["Sb159–C160"]}, "outcome": "One saddle was found on the path.", "values": [{"quantity": "barrier", "definition": "The energy of the saddle less that of the path's start.", "eV": {"r²SCAN+rVV10": 1.33, "HSE06-D3(BJ)": 1.51, "rev-vdW-DF2": 1.23, "RPBE": 1.39, "ωB97M-V": 1.68}, "agreement": "The slab's 4 methods with dispersion span 0.45 eV, or 34% of r²SCAN+rVV10's value.", "zero_point_term_to_add_eV": {"r²SCAN+rVV10": -0.06}}, {"quantity": "saddle's energy from the gas", "definition": "The energy of the saddle less that of the reactants apart. It's negative where the saddle lies below the gas's level.", "eV": {"r²SCAN+rVV10": -0.08, "HSE06-D3(BJ)": -0.24, "rev-vdW-DF2": -0.21, "RPBE": 0.7, "ωB97M-V": -0.08}, "agreement": "The slab's 4 methods with dispersion agree on the sign, and span 0.16 eV. RPBE, without dispersion, has the opposite sign to r²SCAN+rVV10."}, {"quantity": "reverse barrier", "definition": "The energy of the saddle less that of the path's end.", "eV": {"r²SCAN+rVV10": 2.93, "HSE06-D3(BJ)": 3.04, "rev-vdW-DF2": 2.77, "RPBE": 2.85, "ωB97M-V": 3.33}, "agreement": "The slab's 4 methods with dispersion span 0.56 eV, or 19% of r²SCAN+rVV10's value.", "zero_point_term_to_add_eV": {"r²SCAN+rVV10": -0.07}}, {"quantity": "adsorption energy", "definition": "The energy of the path's start less that of the reactants apart. It's negative where the gas binds, before it reacts. Only places near the reacting sites were searched.", "eV": {"r²SCAN+rVV10": -1.42, "HSE06-D3(BJ)": -1.75, "rev-vdW-DF2": -1.45, "RPBE": -0.69, "ωB97M-V": -1.76}, "agreement": "The slab's 4 methods with dispersion agree on the sign, and span 0.34 eV, or 24% of r²SCAN+rVV10's value. RPBE, without dispersion, has the same sign as r²SCAN+rVV10."}, {"quantity": "reaction energy", "definition": "The energy of the path's end less that of the reactants apart. It's negative where the step releases energy. The product is the minimum in which this path ends, and may not be the lowest.", "eV": {"r²SCAN+rVV10": -3.02, "HSE06-D3(BJ)": -3.27, "rev-vdW-DF2": -2.98, "RPBE": -2.14, "ωB97M-V": -3.41}, "agreement": "The slab's 4 methods with dispersion agree on the sign, and span 0.43 eV, or 14% of r²SCAN+rVV10's value. RPBE, without dispersion, has the same sign as r²SCAN+rVV10."}, {"quantity": "reaction energy to the lowest product found", "definition": "The same equation's energy, to the lowest product of a separate search over sites and conformers, which a learned potential proposed and DFT relaxed. No path to that product was calculated. This case's series take this value. Its route or site, before it relaxed: Sb(CH₃)₂ goes to a surface Si atom and CH₃ to the other. In it Si11 is bonded to C160, Si23, Si27 and Si12; Si15 is bonded to Si31, Si27, Si16 and Sb159; Sb159 is bonded to C168, C164 and Si15; C160 is bonded to H163, H162, H161 and Si11.", "eV": {"r²SCAN+rVV10": -3.13, "HSE06-D3(BJ)": -3.4, "rev-vdW-DF2": -3.1, "RPBE": -2.22, "ωB97M-V": -3.54}, "agreement": "The slab's 4 methods with dispersion agree on the sign, and span 0.44 eV, or 14% of r²SCAN+rVV10's value. RPBE, without dispersion, has the same sign as r²SCAN+rVV10."}], "rate_constants": {"about": "log₁₀ of rates in s⁻¹ over one saddle at one site, by harmonic transition-state theory. Each takes its method's energies, and r²SCAN+rVV10's quantum vibrations of the atoms that the zero-point terms cover, with those under 50 cm⁻¹ raised to that. The spread is that of the methods with dispersion. It isn't the whole error, since tunnelling, other paths, anharmonic motion and the other atoms' entropy are left out. None is given where a barrier is too low for the theory, or from a molecule that the method binds by under 3kT. They haven't been checked against measurements, and aren't rates of growth or etching.", "tables": [{"of": "From the path's start over the saddle. The molecule can desorb instead, so this doesn't rank gases by how readily they react.", "rates": [{"celsius": 400, "log10_per_second": {"r²SCAN+rVV10": 3.0, "HSE06-D3(BJ)": 1.7, "rev-vdW-DF2": 3.8, "RPBE": 2.6, "ωB97M-V": 0.4}, "spread_in_decades": 3.4}, {"celsius": 600, "log10_per_second": {"r²SCAN+rVV10": 5.3, "HSE06-D3(BJ)": 4.2, "rev-vdW-DF2": 5.8, "RPBE": 5.0, "ωB97M-V": 3.3}, "spread_in_decades": 2.5}, {"celsius": 800, "log10_per_second": {"r²SCAN+rVV10": 6.7, "HSE06-D3(BJ)": 5.8, "rev-vdW-DF2": 7.1, "RPBE": 6.4, "ωB97M-V": 5.0}, "spread_in_decades": 2.1}, {"celsius": 1000, "log10_per_second": {"r²SCAN+rVV10": 7.6, "HSE06-D3(BJ)": 6.9, "rev-vdW-DF2": 8.0, "RPBE": 7.4, "ωB97M-V": 6.3}, "spread_in_decades": 1.7}]}, {"of": "Backwards from the path's end over the saddle.", "rates": [{"celsius": 400, "log10_per_second": {"r²SCAN+rVV10": -8.5, "HSE06-D3(BJ)": -9.3, "rev-vdW-DF2": -7.3, "RPBE": -7.9, "ωB97M-V": -11.5}, "spread_in_decades": 4.2}, {"celsius": 600, "log10_per_second": {"r²SCAN+rVV10": -3.6, "HSE06-D3(BJ)": -4.1, "rev-vdW-DF2": -2.6, "RPBE": -3.0, "ωB97M-V": -5.9}, "spread_in_decades": 3.3}, {"celsius": 800, "log10_per_second": {"r²SCAN+rVV10": -0.4, "HSE06-D3(BJ)": -0.9, "rev-vdW-DF2": 0.4, "RPBE": 0.0, "ωB97M-V": -2.3}, "spread_in_decades": 2.7}, {"celsius": 1000, "log10_per_second": {"r²SCAN+rVV10": 1.7, "HSE06-D3(BJ)": 1.3, "rev-vdW-DF2": 2.4, "RPBE": 2.1, "ωB97M-V": 0.2}, "spread_in_decades": 2.2}]}]}, "notes": ["HSE06-D3(BJ)'s values are less sure, since the program warned of the saddle (dispersion reference change)."], "states": {"about": "All of these are r²SCAN+rVV10's, unless a key names another method. An atom's number is its place in the cell, and a bonded neighbour is any atom within about 1.3 times the sum of the covalent radii, which at a saddle can be a mere contact. Energies count from the surface before the step, with any arriving gas far away. An imaginary wavenumber is from DFT's curvature along a direction that the optimiser's model gave, so its size is a lower limit. Stiff vibrations are the harmonic ones above 1300 cm⁻¹, of the atoms around the reacting bonds alone. Bader's charges are left out where their basins were doubtful, and on a slab with covalent bonds between like atoms, where their signs can mislead. Löwdin's are on another scale, and are too positive by the electrons that their orbitals miss, as their mean shows. Atoms' moments are Hirshfeld's. A slab's gap and edges are those of the whole thin slab at its k-points, surface states and underside included, so they aren't the material's own. Those points omit Γ, so they can overstate even the slab's gap, and serve only to compare states. Where a molecule has no bound empty level, its LUMO is a state of its box. The dipole is the whole cell's, and is positive where its positive end is on top.", "in_order": [{"state": "the surface before the step", "is": "a minimum", "bonded_neighbours_Å": {"Si11": "Si27 2.34, Si23 2.34, Si12 2.40", "Si15": "Si31 2.34, Si27 2.34, Si16 2.40"}, "loewdin_charges_e": {"Si11": 0.03, "Si15": 0.02, "mean of all atoms": 0.04}, "moments_muB": {"cell": 0.0, "Si15": -0.57, "Si11": 0.57}, "gap_eV": {"r²SCAN+rVV10": 1.24, "HSE06-D3(BJ)": 1.55}, "band_edges_from_the_vacuum_eV": {"r²SCAN+rVV10": {"highest_filled": -5.13, "lowest_empty": -3.89}, "HSE06-D3(BJ)": {"highest_filled": -5.3, "lowest_empty": -3.74}}, "dipole_e_Å": 0.19}, {"state": "the arriving gas", "is": "a molecule of SbC₃H₉", "lengths_Å": {"Sb159–C160": 2.16}, "stiff_vibrations_per_cm": [1452, 1459, 3038, 3130, 3134], "bonded_neighbours_Å": {"Sb159": "C168 2.16, C164 2.16, C160 2.16", "C160": "H163 1.09, H161 1.09, H162 1.09, Sb159 2.16"}, "loewdin_charges_e": {"Sb159": 0.75, "C160": -0.71, "mean of all atoms": 0.03}, "homo_lumo_gap_eV": {"r²SCAN+rVV10": 5.38, "HSE06-D3(BJ)": 5.57}}, {"state": "the path's start", "is": "a minimum", "energy_eV": -1.42, "lengths_Å": {"Sb159–Si15": 3.88, "C160–Si11": 3.96, "Sb159–C160": 2.14}, "stiff_vibrations_per_cm": [1448, 1451, 3045, 3146, 3152], "bonded_neighbours_Å": {"Si11": "Si27 2.35, Si23 2.36, Si12 2.41, Sb159 2.59", "Si15": "Si27 2.38, Si31 2.39, Si16 2.44", "Sb159": "C168 2.13, C164 2.13, C160 2.14, Si11 2.59", "C160": "H161 1.09, H163 1.09, H162 1.09, Sb159 2.14"}, "loewdin_charges_e": {"Si11": 0.0, "Si15": -0.31, "Sb159": 1.17, "C160": -0.71, "mean of all atoms": 0.04}, "gap_eV": {"r²SCAN+rVV10": 1.46, "HSE06-D3(BJ)": 1.87}, "dipole_e_Å": 1.03, "other_bonds_since_the_reactants": "Si11–Sb159 formed"}, {"state": "the saddle", "is": "a saddle", "energy_eV": -0.08, "lengths_Å": {"Sb159–Si15": 2.94, "C160–Si11": 2.52, "Sb159–C160": 2.49}, "angles_deg": {"C160–Sb159–Si15": 141, "Sb159–C160–Si11": 63}, "imaginary_wavenumber_per_cm": 327, "stiff_vibrations_per_cm": [1418, 1434, 3016, 3109, 3149], "bonded_neighbours_Å": {"Si11": "Si23 2.38, Si12 2.39, Si27 2.40, Sb159 2.64", "Si15": "Si27 2.38, Si31 2.39, Si16 2.42, Sb159 2.94", "Sb159": "C164 2.14, C168 2.17, C160 2.49, Si11 2.64, Si15 2.94", "C160": "H161 1.09, H163 1.09, H162 1.09, Sb159 2.49"}, "loewdin_charges_e": {"Si11": 0.2, "Si15": -0.21, "Sb159": 0.94, "C160": -0.73, "mean of all atoms": 0.04}, "gap_eV": {"r²SCAN+rVV10": 1.33, "HSE06-D3(BJ)": 1.68}, "dipole_e_Å": 0.75, "other_bonds_since_the_reactants": "Si11–Sb159 formed"}, {"state": "the path's end", "is": "a minimum", "energy_eV": -3.02, "lengths_Å": {"Sb159–Si15": 2.6, "C160–Si11": 1.89, "Sb159–C160": 3.8}, "stiff_vibrations_per_cm": [1444, 1448, 3012, 3097, 3104], "bonded_neighbours_Å": {"Si11": "C160 1.89, Si23 2.36, Si27 2.37, Si12 2.41", "Si15": "Si27 2.37, Si31 2.37, Si16 2.40, Sb159 2.60", "Sb159": "C164 2.17, C168 2.17, Si15 2.60", "C160": "H162 1.09, H161 1.09, H163 1.09, Si11 1.89"}, "loewdin_charges_e": {"Si11": 0.36, "Si15": -0.02, "Sb159": 0.55, "C160": -0.72, "mean of all atoms": 0.04}, "gap_eV": {"r²SCAN+rVV10": 1.96, "HSE06-D3(BJ)": 2.42}, "dipole_e_Å": 0.45}]}, "structures": {"about": "Positions in Å of the reacting groups and the atoms that hold them, with the vacuum along +z. The slab is periodic in its plane, so two bonded atoms may be printed a cell apart. The minima and saddles are r²SCAN+rVV10's.", "the path's start": "Si11 8.43 7.76 14.78; Si12 10.83 7.71 14.94; Si15 8.28 11.50 15.29; Si16 10.70 11.53 15.01; Si23 7.77 5.74 13.77; Si27 7.83 9.77 13.73; Si31 7.81 13.35 13.84; Sb159 7.63 8.19 17.21; C160 7.11 6.40 18.26; H161 7.98 5.75 18.30; H162 6.79 6.67 19.26; H163 6.31 5.90 17.73; C164 5.89 9.40 17.47; H165 6.24 10.38 17.80; H166 5.38 9.50 16.52; H167 5.24 8.93 18.21; C168 9.07 9.07 18.50; H169 9.30 10.06 18.11; H170 8.63 9.15 19.50; H171 9.96 8.46 18.53", "the saddle": "Si11 8.47 7.74 14.92; Si12 10.87 7.69 14.96; Si15 8.34 11.52 15.17; Si16 10.75 11.53 14.99; Si23 7.78 5.76 13.80; Si27 7.80 9.71 13.73; Si31 7.80 13.40 13.80; Sb159 8.15 9.27 17.05; C160 7.61 6.83 17.11; H161 8.38 6.07 16.98; H162 7.44 6.96 18.18; H163 6.68 6.54 16.63; C164 6.06 9.56 17.38; H165 5.93 10.53 17.85; H166 5.55 9.56 16.42; H167 5.66 8.76 18.01; C168 8.81 9.09 19.10; H169 9.14 10.07 19.44; H170 7.98 8.74 19.71; H171 9.65 8.39 19.14", "the path's end": "Si11 8.39 7.66 15.03; Si12 10.80 7.68 14.99; Si15 8.44 11.53 15.05; Si16 10.84 11.54 14.95; Si23 7.81 5.77 13.74; Si27 7.81 9.60 13.82; Si31 7.79 13.45 13.81; Sb159 8.11 11.15 17.60; C160 7.70 7.46 16.78; H161 7.96 6.47 17.16; H162 8.09 8.21 17.46; H163 6.61 7.54 16.77; C164 6.00 10.67 17.56; H165 5.43 11.58 17.37; H166 5.79 9.95 16.77; H167 5.70 10.25 18.52; C168 7.80 13.19 18.27; H169 7.01 13.66 17.68; H170 7.50 13.14 19.31; H171 8.72 13.76 18.18"}, "run_times": ["relaxations with the learned potential PET-MAD and D3(BJ) (158 atoms): 51 s on 8 vCPUs (AMD EPYC).", "r²SCAN+rVV10 relaxation in our DFT code, with the learned potential PET-MAD choosing the steps, 10 runs (158 to 171 atoms): 43 to 511 s each on 16 vCPUs (AMD EPYC, Intel Xeon).", "r²SCAN+rVV10 single point in our DFT code, with a search for lower electronic states, 13 runs (158 to 171 atoms): 147 to 594 s each on 16 vCPUs (AMD EPYC, AMD EPYC 9755, Intel Xeon, Intel Xeon Platinum 8488C).", "search for the step's paths with the learned potential PET-MAD and D3(BJ) (171 atoms): 2,406 s on 16 vCPUs (Intel Xeon).", "r²SCAN+rVV10 relaxation of a molecule in our DFT code, with the learned potential PET-MAD choosing the steps (13 atoms): 42 s on 8 vCPUs (AMD EPYC).", "r²SCAN+rVV10 single point of a molecule in our DFT code, with a search for lower electronic states (13 atoms): 45 s on 8 vCPUs (AMD EPYC).", "r²SCAN+rVV10 search for saddles and their ends in our DFT code, with the learned potential PET-MAD choosing the steps (171 atoms): 7,068 s on 16 vCPUs (Intel Xeon).", "search for the lowest product with the learned potential PET-MAD and D3(BJ) (171 atoms): 534 s on 16 vCPUs (AMD EPYC).", "rev-vdW-DF2 single point in our DFT code, with a search for lower electronic states, 2 runs (158 to 171 atoms): 150 to 213 s each on 16 vCPUs (AMD EPYC, Intel Xeon).", "RPBE single point in our DFT code, with a search for lower electronic states, 2 runs (158 to 171 atoms): 111 to 171 s each on 16 vCPUs (AMD EPYC, AMD EPYC 9755).", "HSE06-D3(BJ) single point in our DFT code, with a search for lower electronic states (171 atoms): 26 s on one H100.", "ωB97M-V single point in our DFT code, with a search for lower electronic states (171 atoms): 89 s on one H100.", "rev-vdW-DF2 single point of a molecule in our DFT code, with a search for lower electronic states (13 atoms): 38 s on 8 vCPUs (Intel Xeon).", "RPBE single point of a molecule in our DFT code, with a search for lower electronic states (13 atoms): 15 s on 8 vCPUs (Intel Xeon).", "HSE06-D3(BJ) single point of a molecule in our DFT code, with a search for lower electronic states (13 atoms): 32 s on 8 vCPUs (Intel Xeon).", "ωB97M-V single point of a molecule in our DFT code, with a search for lower electronic states (13 atoms): 123 s on 8 vCPUs (AMD EPYC 9755).", "HSE06-D3(BJ) single point in our DFT code, with a search for lower electronic states (158 atoms): 21 s on one H200.", "ωB97M-V single point in our DFT code, with a search for lower electronic states (158 atoms): 83 s on one H200.", "rev-vdW-DF2 single points on 3 structures in our DFT code, with a search for lower electronic states (171 atoms): 1,008 s on 16 vCPUs (Intel Xeon).", "RPBE single points on 3 structures in our DFT code, with a search for lower electronic states (171 atoms): 432 s on 16 vCPUs (Intel Xeon).", "HSE06-D3(BJ) single points on 3 structures in our DFT code, with a search for lower electronic states (171 atoms): 80 s on one H100.", "ωB97M-V single points on 3 structures in our DFT code, with a search for lower electronic states (171 atoms): 246 s on one H100.", "r²SCAN+rVV10 force constants by finite differences in our DFT code, 4 runs (158 to 171 atoms): 1,295 to 3,466 s each on 16 vCPUs (AMD EPYC, AMD EPYC 9755, Intel Xeon).", "r²SCAN+rVV10 force constants by finite differences in our DFT code (13 atoms): 210 s on 8 vCPUs (Intel Xeon)."]}